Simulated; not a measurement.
{"step": "Mo(CH2CHCH2)Cp(CO)2* + O* → Mo(cyclo[CCHCHCHCH])(CH2CHCH2)(CO)2* + OH*", "abbreviations": {"Cp": "cyclopentadienyl, C5H5"}, "face": "Mo(111)", "about": "Part of a network of reactions for the thermal atomic layer deposition of Mo on itself. The slab was cut from the crystal at rev-vdW-DF2's lattice (a = 3.149 Å), and is 9.7 Å thick, with its lowest 50% of atoms held. In rev-vdW-DF2 its surface energy is 8% above that of the lowest face that was tried, (110). In rev-vdW-DF2's tests of this slab with Cl, CO and an adatom, a finer k-mesh than the energies' moved an energy of adsorption by up to 0.03 eV (1.5%), a wider cell (where the site was the same) by 0.010 eV (0.6%), and more held layers by 0.06 eV (3.7%), where the percentages are of those energies' mean size.", "method": "Plane-wave PAW DFT in our DFT code. rev-vdW-DF2 made the structures and vibrations, from starts that learned potentials proposed, and r²SCAN+rVV10, optB88-vdW and RPBE are single points on those structures. optB88-vdW is close kin to rev-vdW-DF2, so their agreement shows little, and RPBE has no dispersion, so it binds large fragments too weakly. A star marks what is adsorbed. Each fragment is alone in its cell on a clean face, where a film that grows is crowded and rough. Energies are electronic, with no zero-point energy unless they say so. The slab is Mo108, with its lowest 54 atoms held, in a cell of 1.55 nm² by 27.5 Å, with a dipole correction. Its k-mesh is 2×2 shifted for structures and 2×2 shifted for energies, which are extrapolated from a Gaussian smearing of 0.2 eV. Each energy had a search for lower electronic states. rev-vdW-DF2's also tested for a magnet, and the other methods have spin only where it found one. Wavenumbers are with the slab held still, so by the reduced mass the stretch of a bond to one of its atoms is too low, by up to about half where that atom is much the lighter. Reactants and products are each at their lowest found, and apart, from runs that aren't among those timed here. For a metal complex that any cycle doses, a whole silane, H2, O2, O3 and N2O, that is only among the forms in which it lands from the gas. Atoms count as bonded within 1.22 times the sum of their covalent radii plus 0.1 Å, and hollows of different stacking aren't told apart.", "search": "The learned potential PET-MAD began 18 scans and 40 guesses with the bonds half made, and refined the lowest, which it also tried at 24 other places. Another learned potential climbed from 32 copies of the lowest tops. A second search began from a low pose of Mo(CH2CHCH2)Cp(CO)2* that DFT had relaxed. DFT tried 4 of the lowest paths, and a lower one may exist. Moves between sites and conformers are taken to be faster than the step. One calculator jumped between all these structures, which is the likely cause of any warning on its trajectory's energy.", "known_errors": ["Against 15 barriers of small molecules on Ru, Rh, Ir and NiAl, derived from measurements (three are those of functionals that match molecular beams, one of them RPBE), the mean absolute error was 0.41 eV (46% of the mean size) in rev-vdW-DF2, 0.50 (55%) in r²SCAN+rVV10, 0.35 (39%) in optB88-vdW and 0.16 (18%) in RPBE. On average rev-vdW-DF2 put the 7 from the gas 0.56 eV (77%) too low, the 5 splittings on the surface 0.29 eV (31%) too low and the 3 recombinations 0.28 eV (22%) too high. In rev-vdW-DF2, 29 differences between them of over 0.2 eV (0.87 on average) were 58% off, and 86% had the right sign. So rev-vdW-DF2 missed our pass mark (0.2 eV and 25%, with differences under 50% off and 85% right in sign). RPBE met it. Trends between faces are barely tested. No measured case had a halogen, a precursor or a large ligand, or was on Mo or a silicide.", "In all 26 whole reactions that were checked against tabulated enthalpies (of metal halides, carbonyls and RuO₄), all four methods put the way from the gaseous precursor to the film too far uphill, by a mean 1.6 to 1.9 eV a molecule (47% to 57% of the mean size). Their spread doesn't show this error, and how it's shared among the steps is unknown.", "A random 162 steps were searched again on PET-MAD alone, about three times as hard and from another seed. In rev-vdW-DF2 its top was over 0.1 eV lower (about 14% of a typical barrier) in 24, and that much higher in 11. Only 10 of the lower ones were converged saddles that lead to the products, and those were at most 0.5 eV lower.", "As a test of the program alone, VASP made r²SCAN+rVV10 single points on the same structures for 1099 steps of smaller fragments without spin. Its barriers differed from our DFT code's by a mean 0.004 eV (0.6% of their mean size), and by at most 0.03."], "outcome": "The top is a saddle that was converged on DFT's forces, with a negative curvature along its mode. DFT relaxations from its two sides gave the structures before and after it. Those could stop at 0.05 eV/Å, so either may be a shelf and no true minimum.", "top_above_the_reactants_eV": {"rev-vdW-DF2": 0.82, "r²SCAN+rVV10": 0.85, "optB88-vdW": 0.88, "RPBE": 0.87, "range": "0.06 eV, 7% of their mean size (0.06 eV without RPBE)"}, "reaction_energy_eV": {"rev-vdW-DF2": 0.62, "r²SCAN+rVV10": 0.6, "optB88-vdW": 0.59, "RPBE": 0.37, "range": "0.25 eV, 46% of their mean size (0.03 eV without RPBE)", "signs": "agree"}, "rates": {"about": "By transition-state theory, at kT/h over the highest in free energy of the top and the two sides, with no tunnelling, diffusion or count of equivalent paths. Where two fragments meet, a constant is per site, and is to be multiplied by both coverages. The adsorbate's atoms vibrate harmonically on a rigid slab, with imaginary modes and those under 50 cm⁻¹ raised to that, which understates the entropy of what is loosely bound.", "°C": [200, 300, 400], "forward": {"rev-vdW-DF2_zero_point_change_to_the_top_eV": -0.16, "rev-vdW-DF2_prefactor_over_the_top_at_300_°C_per_s": "8.7e+11", "log10_rate_constant_per_s": {"rev-vdW-DF2": [4.9, 6.2, 7.0], "r²SCAN+rVV10": [4.6, 5.9, 6.8], "optB88-vdW": [4.3, 5.7, 6.6], "RPBE": [4.4, 5.7, 6.6], "range": [0.6, 0.5, 0.4], "range_without_RPBE": [0.6, 0.5, 0.4]}}, "backward": {"rev-vdW-DF2_zero_point_change_to_the_top_eV": -0.14, "rev-vdW-DF2_prefactor_over_the_top_at_300_°C_per_s": "6.7e+11", "log10_rate_constant_per_s": {"rev-vdW-DF2": [11.2, 11.3, 11.4], "r²SCAN+rVV10": [10.7, 10.9, 11.0], "optB88-vdW": [10.3, 10.5, 10.7], "RPBE": [8.0, 8.7, 9.1], "range": [3.2, 2.6, 2.3], "range_without_RPBE": [0.9, 0.8, 0.7]}}}, "in_rev-vdW-DF2": {"apart": {"Mo(CH2CHCH2)Cp(CO)2*": "Mo to 4 Mo; C to 1 Mo; C to 2 Mo (×3); C to 4 Mo; O to 2 Mo; O to 1 Mo", "O*": "O to 4 Mo", "Mo(cyclo[CCHCHCHCH])(CH2CHCH2)(CO)2*": "Mo to 3 Mo; C to 1 Mo (×2); C to 2 Mo (×3); C to 4 Mo; O to 2 Mo; O to 1 Mo", "OH*": "O to 2 Mo"}, "along_the_path": {"before": {"eV_against_the_top_on_the_structures_mesh": -0.49, "parting_C12–H13_Å": 1.11, "forming_H13–O24_Å": 2.45, "bonded": "Mo to 3 Mo; C to 2 Mo (×2); H to 1 Mo; C to 1 Mo (×2); C to 3 Mo; O to 1 Mo; C to 4 Mo; O to 2 Mo (×2)"}, "top": {"eV_against_the_top_on_the_structures_mesh": 0.0, "parting_C12–H13_Å": 1.4, "forming_H13–O24_Å": 1.25, "bonded": "Mo to 3 Mo; C to 2 Mo (×2); H to 1 Mo; C to 1 Mo (×2); C to 3 Mo; O to 1 Mo; C to 4 Mo; O to 2 Mo (×2)"}, "after": {"eV_against_the_top_on_the_structures_mesh": -0.28, "parting_C12–H13_Å": 2.07, "forming_H13–O24_Å": 0.99, "bonded": "Mo to 3 Mo; C to 2 Mo (×2); H to 1 Mo; C to 1 Mo (×2); C to 3 Mo; O to 1 Mo; C to 4 Mo; O to 2 Mo (×2)"}}, "at_the_top": {"bonds_to_the_slab_Å": {"Mo1–Mo(s)": [2.73, 2.81, 2.87], "C2–Mo(s)": [2.19, 2.62], "H3–Mo(s)": [2.17], "C5–Mo(s)": [2.43, 2.52], "C7–Mo(s)": [2.26], "C12–Mo(s)": [2.3], "C20–Mo(s)": [2.14, 2.31, 2.44], "O21–Mo(s)": [2.09], "C22–Mo(s)": [2.21, 2.22, 2.26, 2.54], "O23–Mo(s)": [2.14, 2.22], "O24–Mo(s)": [2.01, 2.07]}, "own_bonds_Å": {"C2–C5": 1.48, "Mo1–C7": 2.35, "C5–C7": 1.45, "Mo1–H9": 2.1, "Mo1–C10": 2.29, "Mo1–C12": 2.31, "C10–C12": 1.45, "C12–H13": 1.4, "Mo1–C14": 2.38, "C12–C14": 1.46, "Mo1–C16": 2.38, "C14–C16": 1.42, "Mo1–C18": 2.35, "C10–C18": 1.43, "C16–C18": 1.43, "Mo1–C20": 2.07, "C20–O21": 1.3, "Mo1–C22": 2.18, "C22–O23": 1.38, "H13–O24": 1.25}, "bader_charge_e": -3.71, "bader_charges_e": {"Mo1": 1.15, "C2": -0.35, "C5": -0.21, "C7": -0.36, "C10": -0.11, "C12": -0.45, "C14": -0.14, "C16": -0.13, "C18": -0.14, "C20": -0.03, "O21": -1.11, "C22": -0.33, "O23": -1.07, "O24": -1.11}, "work_function_eV": {"clean": 4.27, "with_it": 3.81}, "d_band_centre_of_the_bonded_atoms_when_clean_eV": -0.15, "largest_move_of_a_slab_atom_Å": 0.34, "wavenumbers_cm-1": "1302i 64 103 123 126 143 163 185 195 220 246 251 259 273 306 312 329 337 367 373 384 395 403 409 416 442 450 473 540 559 575 627 636 658 795 814 815 830 835 861 888 905 943 954 972 993 1010 1021 1042 1090 1103 1115 1140 1185 1200 1231 1280 1321 1336 1346 1381 1389 1392 2590 2613 2742 2987 3002 3108 3119 3124 3144", "structure_Å": "Mo1 0.00 0.00 1.86; C2 -4.17 -0.52 1.42; H3 -5.21 -0.81 1.75; H4 -4.02 0.45 1.97; C5 -3.16 -1.55 1.70; H6 -3.57 -2.55 1.88; C7 -1.88 -1.31 2.36; H8 -1.59 -2.07 3.10; H9 -1.86 -0.27 2.82; C10 2.08 0.19 2.81; H11 2.90 -0.43 2.47; C12 1.74 1.48 2.24; H13 2.85 2.13 1.68; C14 0.63 1.96 3.05; H15 0.10 2.90 2.91; C16 0.29 0.98 4.02; H17 -0.52 1.05 4.74; C18 1.19 -0.13 3.88; H19 1.21 -1.03 4.49; C20 0.93 -1.72 1.16; O21 1.82 -2.49 1.71; C22 -1.15 1.43 0.68; O23 -1.95 2.37 1.31; O24 3.89 2.64 1.24; Mo(s) 0.97 -0.72 -0.74; Mo(s) 0.94 1.87 0.12; Mo(s) -1.21 -2.01 0.32; Mo(s) -3.54 -0.76 -0.66; Mo(s) -5.85 -1.95 0.03; Mo(s) 3.08 -2.12 0.09; Mo(s) -1.30 0.58 -1.36; Mo(s) -1.33 3.26 -0.63; Mo(s) -3.59 1.80 0.07; Mo(s) 3.18 3.19 -0.63; Mo(s) 5.34 1.86 0.09"}}, "notes": ["Whatever has over nine atoms other than H is in a wider cell than the rest. Each energy is taken against its own cell's clean slab."], "run_times": ["a search for a fragment's poses with the learned potential PET-MAD (131 atoms): 2,423 s on 16 vCPUs (AMD EPYC).", "a search for a step's saddles with the learned potential PET-MAD, 2 runs (132 atoms): 1,177 to 1,511 s each on 16 vCPUs (AMD EPYC).", "rev-vdW-DF2 search for a saddle and its ends in our DFT code, with the learned potential PET-MAD choosing the steps, 3 runs (132 atoms): 1,340 to 2,404 s each on 16 vCPUs (AMD EPYC).", "rev-vdW-DF2 relaxation of a slab in our DFT code (108 atoms): 110 s on 16 vCPUs (AMD EPYC).", "rev-vdW-DF2 single point on a slab in our DFT code, with a search for lower electronic states, 3 runs (108 to 132 atoms): 54 to 1,088 s each on 16 vCPUs (AMD EPYC, Intel Xeon).", "r²SCAN+rVV10 single point on a slab in our DFT code, with a search for lower electronic states, 2 runs (108 to 132 atoms): 330 to 379 s each on 16 vCPUs (AMD EPYC, Intel Xeon).", "optB88-vdW single point on a slab in our DFT code, with a search for lower electronic states, 2 runs (108 to 132 atoms): 64 to 82 s each on 16 vCPUs (AMD EPYC).", "RPBE single point on a slab in our DFT code, with a search for lower electronic states, 2 runs (108 to 132 atoms): 60 to 70 s each on 16 vCPUs (AMD EPYC).", "searches for saddles and their ends with a learned potential, and not DFT (132 atoms): 32 s on one shared H100.", "rev-vdW-DF2 force constants of an adsorbate by finite differences in our DFT code, 4 runs (132 atoms): 2,116 to 2,799 s each on 16 vCPUs (Intel Xeon)."]}